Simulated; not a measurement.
{"formula": "AgGaO2", "space_group": "R-3m", "property": "Seebeck coefficient against doping and temperature", "of": {"carriers": "electrons"}, "method": {"name": "Boltzmann equation at a constant relaxation time, on HSE06's bands with spin–orbit coupling, as our own script fitted them to its levels and r²SCAN's", "program": "The DFT code and BoltzTraP2 26.3.1", "known_error": "In our only tests with gaps over 1 eV in r²SCAN, on three oxides and TiCoSb, whose gaps reach 2.2 eV, it fell short of all 14 measured coefficients, typically by a third."}, "notes": ["BoltzTraP2 interpolated the bands from 527 k-points that symmetry leaves distinct, and misses further points near the edges by about 1 meV.", "Each mass is that of one parabolic band with as many electrons and the same conductivity or Seebeck coefficient.", "The values without an axis are for grains of all orientations side by side.", "While one sign of carrier conducts, the coefficient depends on how the relaxation time changes with energy, and not on its length. The second set of values has scattering in proportion to the density of states, which in doped crystals missed measurements by more, nearly always falling short, and sometimes had the wrong sign.", "The highest power factor is sought among the dopings of 10¹⁷ to 10²¹ per cm³ that give the coefficient the carriers' own sign, and leave the Fermi level within 0.5 eV of the gap.", "Doping only moves the Fermi level in the static crystal's bands, which is crude at 10²¹ per cm³. Phonon drag and polarons are left out, and whether the crystal can be so doped or so heated isn't calculated.", "The remaining notes are on the crystal's structure and ground state.", "r²SCAN puts Cu's and Ag's filled d levels too high, so such a compound's gap is typically 0.8 to 1.5 eV too narrow, and can close."], "caution": "Some of these results are doubtful; see the notes after them.", "structure": {"cell": {"a": 2.984, "c": 18.626}, "sites": [["Ag", "3a", 0, 0, 0], ["Ga", "3b", 0, 0, 0.5], ["O", "6c", 0, 0, 0.1128]], "relaxed_in": "r²SCAN", "starting_structure": "a calculated one from the Open Quantum Materials Database"}, "values": {"net_doping_per_cm3": [1e+18, 1e+19, 1e+20, 1e+21], "seebeck_coefficient_microvolt_per_K": {"300 K": [-370, -183, -54, null], "600 K": [-461, -267, -103, null], "900 K": [-516, -320, -143, null]}, "seebeck_coefficient_with_scattering_by_density_of_states_microvolt_per_K": {"300 K": [-320, -142, -32, null], "600 K": [-410, -219, -66, null], "900 K": [-462, -267, -97, null]}, "seebeck_coefficient_by_axis_microvolt_per_K": {"a": {"300 K": [-369, -182, -53, null], "600 K": [-459, -265, -100, null], "900 K": [-512, -316, -139, null]}, "c": {"300 K": [-372, -185, -56, null], "600 K": [-463, -269, -106, null], "900 K": [-519, -323, -146, null]}}, "conductivity_over_relaxation_time_1e18_per_ohm_m_s": {"300 K": [0.076, 0.75, 7.0, null], "600 K": [0.074, 0.73, 6.9, null], "900 K": [0.071, 0.71, 6.7, null]}, "conductivity_over_relaxation_time_by_axis_1e18_per_ohm_m_s": {"a": {"300 K": [0.057, 0.56, 5.1, null], "600 K": [0.054, 0.54, 5.0, null], "900 K": [0.052, 0.51, 4.8, null]}, "c": {"300 K": [0.11, 1.1, 11, null], "600 K": [0.11, 1.1, 11, null], "900 K": [0.11, 1.1, 11, null]}}, "fermi_level_above_the_conduction_band_bottom_eV": {"300 K": [-0.04, 0.03, 0.19, null], "600 K": [-0.15, -0.02, 0.18, null], "900 K": [-0.27, -0.08, 0.16, null]}, "conductivity_mass_in_electron_masses": {"300 K": [0.37, 0.37, 0.4, null], "600 K": [0.38, 0.39, 0.41, null], "900 K": [0.4, 0.4, 0.42, null]}, "seebeck_mass_in_electron_masses": {"300 K": [0.38, 0.39, 0.4, null], "600 K": [0.39, 0.39, 0.4, null], "900 K": [0.4, 0.4, 0.41, null]}, "highest_power_factor_over_relaxation_time_1e10_W_per_m_K2_s": {"300 K": 2.7, "600 K": 7.5, "900 K": 14}, "doping_at_that_power_factor_per_cm3": {"300 K": 2e+19, "600 K": 6e+19, "900 K": 1e+20}, "seebeck_coefficient_at_that_power_factor_microvolt_per_K": {"300 K": -130, "600 K": -130, "900 K": -130}, "gap_of_these_bands_eV": 2.01}, "ground_state": {"method": "r²SCAN", "program": "dft", "energy_above_hull_meV_per_atom": 0, "magnetic_order": "none"}, "notes_on_the_results": {"notes": ["The bands are r²SCAN's, corrected by a fit to HSE06's own levels at 73 k-points. Near the edges the fit misses a point that is left out of it by about 1 meV, on average.", "The bands have a gap of 2.01 eV, against a gap of 1.09 eV in r²SCAN with spin–orbit coupling.", "Within 0.3 eV of their bottom, the conduction bands have minima at Γ (one valley).", "A null Seebeck coefficient at one doping is where the Fermi level would lie over 0.5 eV beyond the gap, which wasn't calculated."]}, "run_times": {"this_property": ["r²SCAN+SOC single point with band energies, 2 runs (4 atoms, 256 k-points): 10 s (bands at 28 k-points) and 15 s (bands at 88 k-points) on 4 vCPUs (AMD EPYC).", "r²SCAN+SOC single point with band energies, 2 runs (4 atoms, 256 k-points): 10 s (bands at 224 k-points) and 13 s (bands at 257 k-points) on 16 vCPUs (AMD EPYC).", "Gaussian-process model of a hybrid's correction to the bands, 3 runs: 1 to 2 s each on 4 vCPUs (AMD EPYC), summing to 4 s.", "HSE06+SOC single point with band energies, 2 runs (4 atoms, 196 k-points, light settings): 5.5 min (bands at 20 k-points) and 8.1 min (bands at 25 k-points) on 16 vCPUs.", "BoltzTraP2, band interpolation and Boltzmann transport (4 atoms, 3 bands, 527 irreducible k-points): 8 s on 4 vCPUs (AMD EPYC).", "BoltzTraP2, band interpolation and search for valleys (4 atoms, 3 bands, 527 irreducible k-points): 8 s on 4 vCPUs (AMD EPYC).", "Together these used 3.8 vCPU-hours."]}}